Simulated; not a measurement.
{"formula": "La4Zn3Sn", "space_group": "R-3m", "property": "Mössbauer parameters", "of": {"nucleus": "119Sn"}, "method": {"name": "r²SCAN", "program": "dft", "known_error": "In our tests its isomer shifts missed 27 measured ones by 0.12 mm/s on average, and its splittings were typically a quarter off, and too large for tin(II)."}, "notes": ["The parameters are for atoms at rest. Velocities are for the γ ray of 23.87 keV. The splitting has the sign of eQVzz, for the excited level's tabulated quadrupole moment Q of −132 mb (Stone, IAEA, INDC(NDS)-0833, 2021).", "The isomer shift is against CaSnO₃ or SnO₂, from the density at the nucleus by a straight line that is fitted to the measured shifts of 27 sites. How well it ranks similar crystals hasn't been tested.", "Spin–orbit coupling is left out, which can move the gradients at and beside Sn. In our tests it moved some heavy elements' by next to nothing, and Bi's in Bi₂Se₃ by over half."], "values": {"sites": {"Sn": {"isomer_shift_mm_per_s": 1.99, "quadrupole_splitting_mm_per_s": -0.23, "Vzz_1e21_V_per_m2": 2.77, "asymmetry": 0, "Vzz_axis": "along c (towards a neighbouring La)"}}}, "structure": {"cell": {"a": 5.373, "c": 26.734}, "sites": [["La", "6c", 0, 0, 0.121], ["La", "6c", 0, 0, 0.3704], ["Zn", "3a", 0, 0, 0], ["Zn", "6c", 0, 0, 0.2537], ["Sn", "3b", 0, 0, 0.5]], "relaxed_in": "r²SCAN", "starting_structure": "a calculated one from the Alexandria database"}, "ground_state": {"method": "r²SCAN", "program": "dft", "energy_above_hull_meV_per_atom": 53, "magnetic_order": "none"}, "notes_on_the_results": {"notes": ["By Löwdin's projections, Sn's valence shell holds 1.41 s and 3.14 p electrons, of which the p orbital along the axis of Vzz holds 1.03 electrons, and the two across it 1.05 each on average. These counts move charge from anions to cations, so they compare only between sites with like neighbours, and to about 0.03 electron. In our tests an imbalance of under 0.2 electron followed the gradient poorly. In a few test crystals an s electron was worth about +3.6 mm/s of shift, and a p electron −0.4."]}, "run_times": {"this_property": ["r²SCAN single point with electric field gradients, 2 runs (8 atoms): 10 s (864 k-points) and 19 s (2,025 k-points) on 16 vCPUs (AMD EPYC).", "r²SCAN single point (8 atoms, 500 k-points): 31 s on 4 vCPUs (AMD EPYC).", "Together these used 9.8 vCPU-minutes."]}}